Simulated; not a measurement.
{"formula": "Ca3Ga8", "space_group": "Immm", "property": "electron–phonon coupling and superconductivity", "method": {"name": "An attempt at harmonic phonons and their coupling to the electrons by linear response in r²SCAN, without spin–orbit coupling, and then at the isotropic Eliashberg equations, with an assumed μ* of 0.13, the conventional value (arXiv:cond-mat/9604124), which we take at the phonons' root mean square energy", "program": "dft", "known_error": "In our tests, several metals that have been made had an imaginary phonon in PBEsol, and of the 48 that didn't, three had one in r²SCAN."}, "notes": ["The DFT code relaxed the crystal again in r²SCAN, where its volume is the same. Linear response gave its harmonic phonons and their coupling to the electrons, on a mesh that stands for a supercell 13 Å wide. The electrons' smearing of 0.4 eV, with which the phonons were calculated, can hide a weak charge-density wave. For the sums over the Fermi surface, the phonons and their coupling were interpolated onto a much denser mesh."], "caution": "Some of these results are doubtful; see the notes after them.", "values": {"electron_phonon_coupling_lambda": null, "superconducting_temperature_K": null}, "structure": {"cell": {"a": 4.256, "b": 4.313, "c": 25.494}, "sites": [["Ca", "2a", 0, 0, 0], ["Ca", "4j", 0.5, 0, 0.145], ["Ga", "4i", 0, 0, 0.2498], ["Ga", "4i", 0, 0, 0.4519], ["Ga", "4j", 0.5, 0, 0.309], ["Ga", "4j", 0.5, 0, 0.4054]], "relaxed_in": "r²SCAN", "starting_structure": "a calculated one from the Materials Project"}, "ground_state": {"method": "r²SCAN", "program": "dft", "energy_above_hull_meV_per_atom": 4, "magnetic_order": "none"}, "notes_on_the_results": {"notes": ["No value is given. In r²SCAN it has an imaginary harmonic phonon, of 0.4i meV at q = (0, 0.4, 0) in the reciprocal axes of the cell that is given, which is small enough to be an error of the meshes or the functional. In that phonon, Ga has 100% of the atoms' mean square displacement. That displacement is 99% along b. Of the mean square motion between Ga and its nearest neighbours (Ga), nearly all is across the bonds. The interpolated phonons have a larger imaginary one, of 2.8i meV, which may be a real instability or the interpolation's fault. There were 2 runs, in which the phonons' mesh, the k-points and the Fermi surface's mesh stood for supercells of the following widths. At 13, 38 and 102 Å, some phonons came out imaginary between the calculated wavevectors, and λ was 0.53. At 20, 40 and 119 Å, a calculated phonon was imaginary, at 0.4i meV. No larger mesh was tried, by our limits on a calculation's memory and time. The last run that gave numbers is the one at 13, 38 and 102 Å.", "The run's numbers follow all the same. They may be far off.", "Coupling: λ = 0.53, with 0.29 states per eV per atom at r²SCAN's Fermi level. The phonons that couple have a logarithmic mean of 7.9 meV and a root mean square of 13.7 meV, so λ⟨ω²⟩ = 100 meV². That product goes inversely as the mass of the atoms that move, so it weighs light atoms most, and compares the strength of scattering only between crystals of like masses. The highest phonon is 32.6 meV.", "Phonons under 8.6 meV give half of λ. By wavevector, the 27% of the zone that couples most strongly gives half. The three lowest of the 33 branches give 46%. By the atoms that move, Ca gives 0.08 and Ga gives 0.45.", "Transition: the isotropic Eliashberg equations give 0.66 K with an assumed repulsion of μ* = 0.13 at the phonons' root mean square energy, 1.1 K with 0.10 and 0.36 K with 0.16. McMillan's formula gives 0.87 K, and Allen and Dynes's 0.89 K.", "The anisotropic equations, which let the gap vary over the Fermi surface as it can in a clean crystal, and follow the density of states away from the Fermi level, give 0.88 K. At a quarter of that temperature, the middle 90% of the states at the Fermi level have gaps of 0.073 to 0.176 meV, a spread of 92% of their mean. With a transition under 1 K, that spread is unsure, and isn't among the values.", "The coupling makes the electrons 1 + λ = 1.53 times as heavy, and with that their heat capacity over the temperature is γ = 11.34 mJ/(mol K²) per formula unit. The bands alone give a plasma energy of E = 4.3 eV and a Fermi speed of v = 0.73 × 10⁶ m/s, in the mean over directions. Without defects, the London penetration depth is then ħc√(1 + λ)/E = 56 nm. Mitrović's fit gives a superconducting gap of Δ = 0.101 meV for the isotropic transition, and so a coherence length of ħv/(πΔ(1 + λ)) = 991 nm.", "With an eighth of the points on the mesh for the Fermi surface, λ comes out 5% higher, and the transition within 0.1 K. The full mesh's density of states is within 3% of the converged one. These numbers are from the run at 13, 38 and 102 Å. The phonons were calculated directly at none of the wavevectors that would double the primitive cell, so an instability there could be missed. The usual correction of the interpolated phonons, from a finer mesh of k-points, couldn't be had, so they are interpolated plainly, which can put λ a fifth or more off."]}, "run_times": {"this_property": ["r²SCAN single point, 2 runs (11 atoms): 6 s (49 k-points) and 40 s (400 k-points) on 4 vCPUs.", "r²SCAN relaxation (11 atoms, 144 k-points, 5 steps): 13 s on 16 vCPUs (Intel Xeon).", "r²SCAN DFPT electron–phonon coupling with its ground state, Boltzmann resistivity and Eliashberg equations (11 atoms, 243 k-points, 9-point q-mesh, 4,608-point fine k- and q-mesh): 2.2 h on 60 vCPUs (Intel Xeon).", "r²SCAN DFPT electron–phonon coupling with its ground state, Boltzmann resistivity and Eliashberg equations, completed despite an imaginary phonon (11 atoms, 200 k-points, 25-point q-mesh, 5,400-point fine k- and q-mesh): 72 min on 60 vCPUs (Intel Xeon).", "Together these used 204 vCPU-hours."]}}